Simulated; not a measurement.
{"formula": "Cu3AuSn", "space_group": "P2_13", "property": "Bader charges", "method": {"name": "r²SCAN, with Bader's analysis of the density", "program": "our DFT code", "known_error": "In our tests on over 100 crystals, our DFT code's and VASP's mean charges of an element differed by 0.01 e in the median, and by about 0.3 e at most, in perchlorates, where our DFT code's match a calculation with all the electrons."}, "notes": ["A Bader charge is not an oxidation state: in a salt it's usually smaller, and in an alloy it also counts how the atoms share the space.", "Our own script averages the atoms' charges, and gives any maximum of the density on a bond between two like atoms of a non-metal or metalloid to those atoms.", "Electrons between the atoms, as in an electride, count as an atom's unless the density has a maximum there.", "The values leave out spin–orbit coupling."], "structure": {"cell": {"a": 6.791}, "sites": [["Cu", "12b", 0.1085, 0.119, 0.8536], ["Au", "4a", 0.5148, 0.5148, 0.5148], ["Sn", "4a", 0.2535, 0.2535, 0.2535]], "relaxed_in": "r²SCAN", "starting_structure": "a calculated one from the Materials Project"}, "values": {"mean_charges_e": {"Cu": 0.04, "Au": -0.64, "Sn": 0.53}, "mean_basin_volumes_Å3": {"Cu": 13.2, "Au": 20.5, "Sn": 18.3}}, "ground_state": {"method": "r²SCAN", "program": "our DFT code", "energy_above_hull_meV_per_atom": 176, "magnetic_order": "none"}, "run_times": {"this_property": ["Our DFT code, r²SCAN single point with Bader charges (20 atoms, 250 k-points): 69 s on 4 vCPUs (AMD EPYC)."]}}